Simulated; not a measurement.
{"formula": "Ca12Bi4PN3", "space_group": "Im-3m", "property": "relaxed structure and formation energy", "method": {"name": "r²SCAN+rVV10", "program": "our DFT code", "known_error": "On compounds with a large volume per atom in our tests, it missed measured formation enthalpies by 0.06 eV per atom and volumes by 1.7% on average. Its competing phases and elements may have used one too. Put on one zero, their energies agreed within 0.13 meV per atom in nine of ten, but about one magnetic run in fifty ended in another state."}, "notes": ["A learned potential took the relaxation's first steps, and DFT finished it. No distortion of lower symmetry was looked for, except any that an order of spins or orbitals brings, so the crystal may be unstable against one.", "The values with spin–orbit coupling rest on a further run, with no atom moved. All the others leave it out. In our tests on six compounds, our DFT code and VASP differed by 0.01 eV per atom on average in the coupling's effect on the formation energy.", "The hull is built from a list of measured and predicted phases of these elements, in the same method. Most of those were relaxed by a learned potential and then loosely by DFT, which in a few left the potential's cell as it was.", "Without spin–orbit coupling, which lowers free atoms of Tl, Pb, Bi and Po, the cohesive energy is too high.", "A label such as Ca1 counts that element's sites, in the structure's order.", "The formation energy is relative to fcc Ca, rhombohedral Bi, black P (measured enthalpies usually start from red P or else from white P, which lies higher) and N₂ molecules.", "Our list of phases has no other structure of this formula, so none was compared.", "Its two gaps alone don't show whether spin–orbit coupling has inverted the bands.", "Without spin–orbit coupling, the gap in r²SCAN+rVV10 of a compound of Pb, Bi or Po can be far wider than the real one, as it is in PbTe and Bi₂Te₃.", "With spin–orbit coupling a gap in r²SCAN+rVV10 is usually too narrow, unless the bands are inverted, so it needn't be nearer the real one than the gap without."], "caution": "Some of these results are doubtful; see the notes after them.", "structure": {"cell": {"a": 9.985}, "sites": [["Ca", "12d", 0.25, 0, 0.5], ["Ca", "12e", 0.2666, 0, 0], ["Bi", "8c", 0.25, 0.25, 0.25], ["P", "2a", 0, 0, 0], ["N", "6b", 0, 0.5, 0.5]], "relaxed_in": "r²SCAN+rVV10", "before_relaxation": {"source": "a calculated one from the Alexandria database", "space_group": "Im-3m", "cell": {"a": 10.087}, "sites": [["Ca", "12d", 0.25, 0, 0.5], ["Ca", "12e", 0.2664, 0, 0], ["Bi", "8c", 0.25, 0.25, 0.25], ["P", "2a", 0, 0, 0], ["N", "6b", 0, 0.5, 0.5]]}}, "values": {"formation_energy_eV_per_atom": -1.217, "energy_above_hull_meV_per_atom": 30, "cohesive_energy_eV_per_atom": 3.95, "band_gap_eV": 0.64, "density_g_per_cm3": 4.64, "volume_Å3_per_atom": 24.89, "magnetic_order": "none", "formation_energy_with_spin_orbit_eV_per_atom": -1.199, "band_gap_with_spin_orbit_eV": 0.3, "dimensions_of_bonding": 3, "is_polar": false, "nearest_neighbours_Å": {"Ca–N": 2.33, "Ca–P": 2.66, "Ca–Bi": 3.53}, "neighbours": {"Ca1": "2 N at 2.50 Å (180° apart), 8 Ca (4 at 3.42 and 4 at 3.53 Å) and 4 Bi at 3.53 Å", "Ca2": "1 N at 2.33 Å, 1 P at 2.66 Å (N–Ca–P 180°), 4 Ca at 3.42 Å and 4 Bi at 3.53 Å", "Bi": "12 Ca at 3.53 Å [cuboctahedron]", "P": "6 Ca at 2.66 Å [PCa₆ octahedron]", "N": "6 Ca (2 at 2.33 and 4 at 2.50 Å) [NCa₆ octahedron]"}, "lowest_mixture_of_other_formulas": [{"formula": "Ca3BiN", "space_group": "Pm-3m", "share_of_atoms": 0.75, "formation_energy_eV_per_atom": -1.254, "structure_is_from": "the Materials Project"}, {"formula": "Ca3BiP", "space_group": "Pnma", "share_of_atoms": 0.25, "formation_energy_eV_per_atom": -1.223, "structure_is_from": "OQMD"}], "energy_above_that_mixture_meV_per_atom": 30}, "notes_on_the_results": {"notes": ["No moments survive from a start with parallel spins.", "Whether the band gap is direct is left open, since the calculated cell is nearly 4 copies of a smaller one, whose bands it folds together."]}, "run_times": {"relaxation_and_ground_state": ["The learned potential PET-MAD, first guess at the structure, which DFT may not use (20 atoms): 10 s on 4 vCPUs (AMD EPYC).", "Our DFT code, r²SCAN+rVV10 single point, 3 runs (20 atoms): from 14 s (3×3×3 k-mesh) to 21 s (5×5×5 k-mesh) on 4 vCPUs (AMD EPYC), summing to 51 s.", "Our DFT code, r²SCAN+rVV10 relaxation (20 atoms, 32 k-points, 4 steps): 7 s on 16 vCPUs (AMD EPYC).", "Our DFT code, r²SCAN+rVV10 single point with band energies (20 atoms, 4×4×4 k-mesh, bands at 32 k-points): 9 s on 16 vCPUs (AMD EPYC).", "Our DFT code, r²SCAN+rVV10 single point with band energies (20 atoms, 4×4×4 k-mesh, bands at 2 k-points): 16 s on 4 vCPUs (AMD EPYC).", "Our DFT code, r²SCAN+rVV10+SOC single point with band energies, 2 runs (20 atoms, 3×3×3 k-mesh): 15 s (bands at 8 k-points) and 24 s (with a search for the band edges over many further k-points) on 16 vCPUs (AMD EPYC).", "Together these used 20 vCPU-minutes."]}}